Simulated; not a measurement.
{"formula": "SrCo2Ga9", "space_group": "P6/mmm", "property": "plasma frequency and Fermi velocity", "method": {"name": "r²SCAN", "program": "The DFT code and BoltzTraP2 26.3.1", "known_error": "In our tests on 28 metals, its plasma frequencies missed the measured ones by 13% in the median and were mostly too high, most of all in the magnets Fe and FeSn, at 1.7 and 2.6 times the measured."}, "notes": ["BoltzTraP2 interpolated the bands from 108 irreducible k-points. The sums over the Fermi surface are at 300 K, without spin–orbit coupling. The plasma frequency is Drude's, unscreened. All electrons are taken to have one mean free path λ, which isn't calculated. Correlations that make electrons heavier are left out.", "The remaining notes are on the crystal's structure and ground state.", "r²SCAN puts the magnetic metals Cr, Fe and Co too low in energy beside many of their compounds, so one that has been made can seem unstable, most of all where that element is among its competing phases."], "structure": {"cell": {"a": 7.817, "c": 3.873}, "sites": [["Sr", "1a", 0, 0, 0], ["Co", "2c", "1/3", "2/3", 0], ["Ga", "3f", 0.5, 0, 0], ["Ga", "6m", 0.2098, 0.4196, 0.5]], "relaxed_in": "r²SCAN", "starting_structure": "a calculated one, made by putting other elements into a structure from the Materials Project or the Crystallography Open Database and relaxing it with the learned potential PET-OMat"}, "values": {"plasma_frequency_eV": 3.41, "rms_fermi_velocity_1e5_m_per_s": 7.56, "resistivity_times_mean_free_path_1e-16_ohm_m2": 32.8, "lowest_plasma_frequency_eV": 3.14, "highest_plasma_frequency_eV": 3.89, "resistivity_times_mean_free_path_along_best_axis_1e-16_ohm_m2": 25.9, "resistivity_times_mean_free_path_along_worst_axis_1e-16_ohm_m2": 37.8}, "ground_state": {"method": "r²SCAN", "program": "dft", "energy_above_hull_meV_per_atom": 4, "magnetic_order": "none"}, "notes_on_the_results": {"notes": ["The plasma frequency is 3.14 eV in the ab plane and 3.89 along c, with a root mean square of 3.41. On their own k-mesh, these sums have 0.13 states per eV and atom at the Fermi level.", "The resistivity times λ is 37.8 × 10⁻¹⁶ Ω m² in the ab plane and 25.9 along c, with a harmonic mean of 32.8."]}, "run_times": {"this_property": ["r²SCAN single point with band energies (12 atoms, 250 k-points, bands at 49 k-points): 19 s on 4 vCPUs (AMD EPYC).", "r²SCAN single point with band energies, 2 runs (12 atoms, 250 k-points): 11 s (bands at 108 k-points) and 16 s (bands at 320 k-points) on 16 vCPUs (AMD EPYC).", "BoltzTraP2, band interpolation and Boltzmann transport, 2 runs (12 atoms, 5 bands): 7 s (49 irreducible k-points) and 8 s (108 irreducible k-points) on 4 vCPUs (AMD EPYC).", "Together these used 9.5 vCPU-minutes."]}}